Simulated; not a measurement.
{"formula": "Rb2NpZrO6", "space_group": "Fm-3m", "property": "magnetic ground state among collinear orders", "method": {"name": "r²SCAN+U (U = 1 eV on Np)", "program": "dft", "known_error": "Our tests don't give its error for the magnetic order of a compound of Np or Pu, and it can choose the wrong order, or give one to a crystal that really has none."}, "notes": ["The moments are spins alone, and a site's is that within a sphere whose radius is about 0.4 of its atom's shortest bond.", "The values with spin–orbit coupling rest on a further run, with no atom moved and the spins started along c. All the others leave it out. A small change in an actinide's spin doesn't show that the coupling matters little.", "The moments on neptunium are the spins alone, without the orbital moment, which opposes the spin and is usually as large or larger. The real moments on neptunium, and their order, may be quite different, or they may vanish.", "With spin–orbit coupling a gap in r²SCAN+U is usually too narrow, so it needn't be nearer the real one than the gap without."], "caution": "Some of these results are doubtful; see the notes after them.", "structure": {"cell": {"a": 8.416}, "sites": [["Rb", "8c", 0.25, 0.25, 0.25], ["Np", "4a", 0, 0, 0], ["Zr", "4b", 0.5, 0.5, 0.5], ["O", "24e", 0.2478, 0, 0]], "relaxed_in": "r²SCAN+U (U = 1 eV on Np)", "starting_structure": "a calculated one from the Alexandria database"}, "values": {"magnetic_order": "antiferromagnetic", "kind_of_order_is_decided_in_this_method": true, "net_moment_μB_per_formula_unit": 0.0, "site_moments_μB": {"Np": [1.07, -1.07], "O": [0.04, -0.04]}, "with_spin_orbit": {"sizes_of_spin_moments_μB": {"Np": 0.99}}, "without_it_on_the_same_k_points": {"sizes_of_spin_moments_μB": {"Np": 1.07}}, "list_of_orders": [{"order": "the ground state's order (spins opposed in half of the Np–Np pairs at 5.95 Å)", "energy_meV_per_magnetic_atom": -3.1}, {"order": "spins opposed in 2/3 of the Np–Np pairs at 5.95 Å", "energy_meV_per_magnetic_atom": -0.2}, {"order": "parallel spins", "energy_meV_per_magnetic_atom": 0}, {"order": "no moments", "energy_meV_per_magnetic_atom": 927}]}, "ground_state": {"method": "r²SCAN+U", "program": "dft", "energy_above_hull_meV_per_atom": 45}, "notes_on_the_results": {"notes": ["By their coarse meshes of k-points, the list's energies can be several meV off.", "Spins are opposed in half of the Np–Np pairs at 5.95 Å and in all at 8.42 Å. The spins form alternating (111) layers, 4.9 Å apart.", "This is the lowest state found from four collinear starts. The list's distances and energies, per Np, are from rougher runs with fewer k-points, on the structure relaxed from parallel spins. With the full k-points, and relaxed only where that promised a gain, this state lies 3.1 meV per Np below parallel spins. Relaxing this order promised next to no gain, so its structure is the one to which the parallel start relaxed. In the list, the state at +927 is a metal.", "The electrons with a U may settle in several states, and this is the lowest that a search found in this cell."]}}